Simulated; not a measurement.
{"formula": "Rb4Bi2O5", "space_group": "Cm", "property": "refractive index and optical absorption", "method": {"name": "r²SCAN by independent particles, moved to HSE06's gap, without excitons, local fields, phonons or spin–orbit coupling", "program": "dft", "known_error": "In our tests on 54 crystals with direct gaps over 1.2 eV, it missed the refractive index measured below the gap by 3% on average, while Abbe numbers were about a quarter too high, and absorption near the edge was often only half the measured."}, "notes": ["If p, d or f levels of Bi form a band edge, spin–orbit coupling mixes them, which can brighten a weak or forbidden transition, though not one that parity forbids.", "Coordinates of k are in the reciprocal axes of the conventional cell."], "caution": "Some of these results are doubtful; see the notes after them.", "structure": {"cell": {"a": 10.012, "b": 6.773, "c": 8.088, "beta": 99.18}, "sites": [["Rb", "2a", 0, 0, 0], ["Rb", "2a", 0.0156, 0, 0.5131], ["Rb", "2a", 0.3343, 0, 0.363], ["Rb", "2a", 0.6603, 0, 0.633], ["Bi", "2a", 0.3627, 0, 0.8413], ["Bi", "2a", 0.6688, 0, 0.1898], ["O", "2a", 0.5725, 0, 0.9387], ["O", "4b", 0.0695, 0.2718, 0.2776], ["O", "4b", 0.3755, 0.2253, 0.6806]], "relaxed_in": "r²SCAN", "starting_structure": "a calculated one from the Open Quantum Materials Database"}, "values": {"refractive_index_at_long_wavelengths": 1.81, "electronic_permittivity": 3.29, "refractive_index_at_589_nm": 1.87, "refractive_index_at_589_nm_by_polarisation": {"along a": 1.82, "perpendicular to the ab plane": 1.88, "along b": 1.91}, "birefringence_at_long_wavelengths": 0.075, "birefringence_at_589_nm": 0.087, "abbe_number": 19, "onset_of_direct_absorption_at_1_per_μm_eV": 4.12, "onset_above_band_gap_eV": 0.11, "onset_of_direct_absorption_at_10_per_μm_eV": 4.26, "direct_absorption_at_589_nm_per_μm": 0, "efficiency_of_an_ideal_solar_cell_0.5_μm_thick_by_direct_absorption_percent": 0.0}, "ground_state": {"method": "r²SCAN", "program": "dft", "energy_above_hull_meV_per_atom": 30, "magnetic_order": "none"}, "notes_on_the_results": {"notes": ["Every transition is moved up by 0.72 eV, which makes the least direct gap 4.11 eV, as in HSE06. The band gap in HSE06 is 4.01 eV, and without phonons nothing is absorbed between the two.", "The transition across r²SCAN's least direct gap, at the zone-boundary point k = (0.5, 0.5, −0.5), is weak: its Kane energy 2|p|²/m is 0.27 eV, as a mean over polarisations. The first transition at that point whose mean Kane energy is 1 eV or more lies 0.56 eV higher.", "The polarisations' onsets lie close together: their spread, from where one reaches 1 per μm to where all do, is 0.07 eV.", "Up to 11 eV, the mean ε₂, smoothed by 0.1 eV, has peaks of 3.1 at 4.8 eV, 3.8 at 6.6 eV and 4.0 at 7.8 eV.", "Spin–orbit coupling, which is left out, narrows the least direct gap by 0.08 eV, and may move the onsets by as much.", "The onsets share the error of HSE06's gap. In our tests on crystals other than halides to which it gave 4 to 6 eV, HSE06 missed 14 measured band gaps by 0.4 eV on average, nearly always too narrow, and 28 edges of absorption by as much, either way.", "The remaining notes are on the crystal's structure and ground state.", "Another structure of this formula, one built by analogy in space group P-1, lies 21 meV per atom below the crystal.", "Without spin–orbit coupling, a wide gap in r²SCAN of an oxide of Bi is typically within about 10% of the measured edge of absorption."]}, "run_times": {"this_property": ["HSE06 single point with band energies (11 atoms, 18 k-points, bands at 5 k-points): 18 s on 16 vCPUs (Intel Xeon).", "r²SCAN single point with independent-particle optics (11 atoms, 72 k-points, 36-point k-mesh for the optics, 98 bands, k·p interpolation between the k-points): 85 s on 4 vCPUs (Intel Xeon).", "r²SCAN single point with independent-particle optics (11 atoms, 72 k-points, 1 k-point for the optics, 23 empty bands): 48 s on 4 vCPUs (Intel Xeon).", "Together these used 14 vCPU-minutes."]}}